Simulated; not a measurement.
{"formula": "EuY3", "space_group": "Imm2", "property": "electric field gradients and quadrupole couplings", "method": {"name": "r²SCAN", "program": "dft", "known_error": "In our tests on 74 crystals, none a known magnet or with a U, 83 quadrupole couplings lay typically 10% from the measured ones, but small ones can be far off, and in four salts with nearly degenerate d orbitals Fe's Mössbauer splittings were mostly 1.6 to 3 times too large."}, "notes": ["The gradients are for atoms at rest. Vzz is the tensor's principal value of largest size. A coupling is the size of eQVzz/h, for the isotope's tabulated quadrupole moment Q (Stone, IAEA, INDC(NDS)-0833, 2021). A site's number counts its element's sites in the structure's order.", "Spin–orbit coupling is left out, which can move the gradients at and beside Eu. In our tests it moved some heavy elements' by next to nothing, and Bi's in Bi₂Se₃ by over half.", "We haven't compared a gradient at Eu with measurement, so the known error doesn't cover it.", "The remaining notes are on the crystal's structure and ground state.", "r²SCAN puts Eu's filled 4f levels too high, which narrows the gap of a compound of divalent Eu or closes it, and its volume can be 5% too small.", "r²SCAN can give a metal moments that are too large, or that the real one lacks, and can choose the wrong order."], "caution": "Some of these results are doubtful; see the notes after them.", "values": {"sites": {"Eu": {"Vzz_1e21_V_per_m2": 4.13, "asymmetry": 0.96, "Vzz_axis": "along b", "isotope": "151Eu", "quadrupole_coupling_size_MHz": 90.2, "highest_NQR_line_MHz": 24.0}, "Y1": {"Vzz_1e21_V_per_m2": -1.33, "asymmetry": 0.32}, "Y2": {"Vzz_1e21_V_per_m2": 3.4, "asymmetry": 0.02}}}, "structure": {"cell": {"a": 3.687, "b": 11.792, "c": 6.419}, "sites": [["Eu", "2a", 0, 0, 0], ["Y", "2b", 0, 0.5, -0.0009], ["Y", "4d", 0, 0.2484, 0.3322]], "relaxed_in": "r²SCAN", "starting_structure": "a calculated one from the Alexandria database"}, "ground_state": {"method": "r²SCAN", "program": "dft", "energy_above_hull_meV_per_atom": 26, "magnetic_order": "antiferromagnetic"}, "notes_on_the_results": {"notes": ["At Y1 and Y2, a coarser mesh of k-points may change the gradient by up to a quarter, or by 0.04 × 10²¹ V/m² where it is small.", "The gradients are those of the magnetic state, whose order, uneven filling of the orbitals or slight distortion can give a site a gradient or an asymmetry that the structure's symmetry forbids. Where it makes a site's atoms differ, the largest is given. Vzz runs from +3.10 to +3.40 at Y2. An NQR line leaves out the hyperfine field of that order, which would split it.", "Where the asymmetry is near 1, Vzz's sign and axis say little.", "The remaining notes are on the crystal's structure and ground state.", "Learned potentials relaxed some other structures of this formula and put them higher, and DFT didn't calculate them, so one may still be lower.", "In its magnetic order, a distortion shifts atoms by up to 0.03 Å, which is averaged out in the structure that is given."]}, "run_times": {"this_property": ["r²SCAN single point with electric field gradients, 2 runs (8 atoms, spin-polarised): 2.6 min (672 k-points) and 5.5 min (1,440 k-points) on 16 vCPUs (Intel Xeon)."]}}